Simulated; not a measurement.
{"formula": "Na2TlFeF6", "space_group": "R3", "property": "electric field gradients and quadrupole couplings", "method": {"name": "r²SCAN+U (U = 2.5 eV on Fe)", "program": "dft", "known_error": "In our tests on 74 crystals, none a known magnet or with a U, 83 quadrupole couplings lay typically 10% from the measured ones, but small ones can be far off, and in four salts with nearly degenerate d orbitals Fe's Mössbauer splittings were mostly 1.6 to 3 times too large."}, "notes": ["The gradients are for atoms at rest. Vzz is the tensor's principal value of largest size. A coupling is the size of eQVzz/h, for the isotope's tabulated quadrupole moment Q (Stone, IAEA, INDC(NDS)-0833, 2021). A site's number counts its element's sites in the structure's order.", "Spin–orbit coupling is left out, which can move the gradients at and beside Tl. In our tests it moved some heavy elements' by next to nothing, and Bi's in Bi₂Se₃ by over half.", "We haven't compared a gradient at Tl with measurement, so the known error doesn't cover it.", "The gradients are those of the magnetic state, whose order, uneven filling of the orbitals or slight distortion can give a site a gradient or an asymmetry that the structure's symmetry forbids. Where it makes a site's atoms differ, the largest is given. An NQR line leaves out the hyperfine field of that order, which would split it.", "The remaining notes are on the crystal's structure and ground state.", "In our tests on five chlorides and bromides, the gap in r²SCAN with a U was up to 1.5 eV too narrow. We have tested no fluoride, whose gap may be several eV too narrow.", "r²SCAN+U can choose the wrong magnetic order, or give one to a crystal that really has none."], "caution": "The crystal's structure or ground state is in some doubt; see the notes after the results.", "values": {"sites": {"Na1": {"Vzz_1e21_V_per_m2": 0.74, "asymmetry": 0.0, "Vzz_axis": "along c", "isotope": "23Na", "quadrupole_coupling_size_MHz": 1.86, "highest_NQR_line_MHz": 0.928}, "Na2": {"Vzz_1e21_V_per_m2": -0.28, "asymmetry": 0.0, "Vzz_axis": "along c", "isotope": "23Na", "quadrupole_coupling_size_MHz": 0.709, "highest_NQR_line_MHz": 0.355}, "Tl": {"Vzz_1e21_V_per_m2": 9.99, "asymmetry": 0.0}, "Fe": {"Vzz_1e21_V_per_m2": 0.36, "asymmetry": 0.0}, "F1": {"Vzz_1e21_V_per_m2": 5.37, "asymmetry": 0.14}, "F2": {"Vzz_1e21_V_per_m2": 6.43, "asymmetry": 0.25}}}, "structure": {"cell": {"a": 5.758, "c": 15.728}, "sites": [["Na", "3a", 0, 0, 0], ["Na", "3a", 0, 0, 0.4776], ["Tl", "3a", 0, 0, 0.2115], ["Fe", "3a", 0, 0, 0.6776], ["F", "9b", 0.0438, 0.5994, 0.2638], ["F", "9b", 0.0521, 0.3684, 0.4063]], "relaxed_in": "r²SCAN+U (U = 2.5 eV on Fe)", "starting_structure": "a calculated one from the Alexandria database"}, "ground_state": {"method": "r²SCAN+U", "program": "dft", "energy_above_hull_meV_per_atom": 55, "magnetic_order": "antiferromagnetic", "kind_of_order_is_decided_in_this_method": false}, "notes_on_the_results": {"notes": ["The remaining notes are on the crystal's structure and ground state.", "The magnetic order is undecided, since the lowest states are too close to rank with confidence.", "The gap depends on the order: in r²SCAN+U and on the same k-points, another state, with a net moment of 5.0 μB per formula unit, has a gap that is 0.14 eV narrower."]}, "run_times": {"this_property": ["r²SCAN+U single point with electric field gradients (20 atoms, 200 k-points, spin-polarised): 2.2 min on 16 vCPUs (Intel Xeon)."]}}